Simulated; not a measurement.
{"formula": "AgAsO4", "space_group": "C2/c", "property": "band gap", "method": {"name": "HSE06, without phonons or spin–orbit coupling, but for the values that name the coupling", "program": "dft", "known_error": "In our one test on a compound with trivalent Cu, Ag or Au, the mixed-valent AgO, HSE06's gap was a few tenths of an eV narrower than the measured one, though it often overstates other metals' gaps between d levels."}, "notes": ["If this gap lies between the filled and the empty d levels of Ag, excitations within that shell can absorb light far below it.", "Coordinates of k are in the reciprocal axes of the conventional cell."], "values": {"band_gap_eV": 2.79, "gap_type": "direct", "valence_top_at": "zone-boundary point k = (1, 0, 0)", "conduction_bottom_at": "zone-boundary point k = (1, 0, 0)", "least_direct_gap_eV": 2.79, "band_gap_with_spin_orbit_eV": 2.8}, "structure": {"cell": {"a": 8.076, "b": 5.848, "c": 7.663, "beta": 96.52}, "sites": [["Ag", "4c", 0.25, 0.25, 0], ["As", "4e", 0, 0.0721, 0.25], ["O", "8f", 0.0197, 0.2355, 0.0696], ["O", "8f", 0.1817, 0.0764, 0.7803]], "relaxed_in": "r²SCAN", "starting_structure": "a guess, made by putting other elements into another crystal's structure, and relaxing or resizing it with learned potentials"}, "ground_state": {"method": "r²SCAN", "program": "dft", "energy_above_hull_meV_per_atom": 75, "band_gap_eV": 1.54, "magnetic_order": "none"}, "notes_on_the_results": {"notes": ["The conduction bands are as low at a point near k = (0.89, 0, −0.17), to within 0.01 eV.", "The gap with spin–orbit coupling is HSE06's, plus the 0.01 eV that the coupling adds to the gap in r²SCAN on this structure.", "In hindsight, the test on AgO probably shows no error of HSE06's."]}, "run_times": {"this_property": ["HSE06 single point with band energies (12 atoms, 48 k-points, bands at 6 k-points): 17 s on 16 vCPUs (Intel Xeon).", "r²SCAN+SOC single point with band energies (12 atoms, 48 k-points, with a search for the band edges over many further k-points): 11 s on 16 vCPUs (AMD EPYC).", "Together these used 7.5 vCPU-minutes.", "Of these, the runs added for a study of the band edges with spin–orbit coupling (methods run: r²SCAN+SOC) used 2.9 vCPU-minutes.", "A calculation may also rest on runs that weren't added for it."]}}